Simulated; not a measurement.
{"material": "amorphous Si₀.₈Ca₀.₂O₁.₃₁N₀.₃₃ on GaN", "family": "amorphous insulators on GaN and silicon carbide", "design": {"channel": "GaN", "host": "Si", "guest": "Ca", "share": 0.2, "nitrogen": 0.2}, "what": "one cell of amorphous Si₀.₈Ca₀.₂O₁.₃₁N₀.₃₃", "formula": "Ca9N14O60Si36", "method": "Quenched from the melt with the learned potential PET-MAD, which also gave the vibrations, and relaxed with its cell in r²SCAN (our DFT code). The gap with vibrations is from one snapshot, so its difference from the gap at rest is noisy. A gap is at Γ. It passes over one filled level for every 20 anions, and up to as many empty ones that are spread over fewer than ten atoms. The optical permittivity is from r²SCAN in VASP.", "check_against_measurements": {"summary": "Barriers for holes were compared with 18 photoemission values from three groups, mostly of simple oxides on GaN. A change of insulator within one group's values was 0.63 eV off, against 1.03 eV for predicting no change, but among the metal oxides alone it was hardly better than predicting no change. Barriers for electrons failed the same check (1.6 eV off, no better than no change), and oxynitrides, the interface's own dipole and the other properties are unchecked.", "properties": {"barrier for holes": {"bar": "missed, with an error in a change of 0.63 eV, where 0.5 was allowed and predicting no change gives 1.03", "least_change_taken_as_resolved": "0.65 eV"}}, "failed": {"barrier for electrons": "an error in a change of 1.63 eV, against a bar of 0.50 and 1.60 for predicting no change"}}, "known_limit": "Against 12 measured cases on GaN and SiC, ten of this method's conduction edges were within about 0.8 eV, as often high as low. MgO's was about 3 eV too low, and that of an oxide of Al and Ti 1.5 eV too high. So a change in the barrier for electrons between insulators was no better than predicting none.", "caveats": ["By our own rule, a cell is partly crystallised if its cations' strongest Bragg peak is over half a perfect crystal's. Glassy ones have 0.15 to 0.4 of it, and some lie between.", "The hybrid's gaps of these glasses can miss those of real films by about 2 eV either way. Silica's is 9.9 eV against a measured 8.9 (Afanas'ev and Stesmans, 2000), and MgO's barriers on GaN are 2.3 eV for holes and 0.1 for electrons, against a measured 1.2 and 2.8 (Supardan and colleagues, 2019)."], "quench_ps": 13.8, "partly_crystallised": false, "density_g_cm3": 2.559, "optical_permittivity_zz": 2.621, "gap_ev": {"r2scan": 4.237, "hse06": 5.151, "dielectric_dependent_pbe0": 7.054, "dielectric_dependent_pbe0_with_vibrations": 7.03}, "cations": {"Ca": {"anions_around": 5.778, "median_bond_angstrom": 2.47}, "Si": {"anions_around": 4.083, "median_bond_angstrom": 1.652}}, "largest_force_left_ev_angstrom": 0.039, "structure_from_learned_potential": {"lattice_angstrom": [[11.835, 0.0, 0.0], [0.0, 11.835, 0.0], [0.0, 0.0, 11.835]], "sites_fractional": [["O", 0.9355, 0.0812, 0.4194], ["Si", 0.0225, 0.1508, 0.3439], ["Si", 0.0388, 0.0863, 0.6793], ["Ca", 0.212, 0.1812, 0.0782], ["Si", 0.0462, 0.9418, 0.9109], ["O", 0.9323, 0.8729, 0.9465], ["O", 0.8084, 0.2803, 0.1544], ["O", 0.1262, 0.0155, 0.5928], ["O", 0.7863, 0.1434, 0.8179], ["Si", 0.7745, 0.5455, 0.2712], ["N", 0.7627, 0.3389, 0.9417], ["Si", 0.8326, 0.2906, 0.2875], ["O", 0.2025, 0.3342, 0.2315], ["N", 0.5215, 0.4072, 0.6424], ["Si", 0.6198, 0.3396, 0.9273], ["Si", 0.3511, 0.0287, 0.8781], ["O", 0.5834, 0.7361, 0.201], ["Si", 0.961, 0.5453, 0.5985], ["N", 0.2147, 0.5831, 0.5819], ["Si", 0.0711, 0.9679, 0.153], ["O", 0.3886, 0.3905, 0.8425], ["N", 0.8837, 0.3117, 0.7455], ["O", 0.5538, 0.2965, 0.464], ["O", 0.215, 0.6759, 0.8084], ["O", 0.0561, 0.079, 0.2303], ["N", 0.4658, 0.7326, 0.4018], ["Si", 0.8063, 0.1261, 0.4578], ["O", 0.0388, 0.02, 0.803], ["Si", 0.1544, 0.6633, 0.6806], ["N", 0.5862, 0.8109, 0.7651], ["O", 0.1578, 0.4188, 0.4301], ["O", 0.2847, 0.9627, 0.7796], ["Si", 0.3174, 0.8994, 0.1117], ["O", 0.5602, 0.8132, 0.9979], ["O", 0.9752, 0.8689, 0.1643], ["O", 0.7704, 0.7945, 0.0823], ["O", 0.1873, 0.6242, 0.3498], ["O", 0.3862, 0.7935, 0.846], ["Si", 0.4225, 0.8294, 0.4983], ["Si", 0.0268, 0.329, 0.7074], ["O", 0.968, 0.2519, 0.9501], ["O", 0.1398, 0.3586, 0.0304], ["Si", 0.207, 0.3117, 0.3686], ["Si", 0.4507, 0.3466, 0.3838], ["Si", 0.9293, 0.5524, 0.1141], ["O", 0.3073, 0.9951, 0.0051], ["Ca", 0.5987, 0.0254, 0.6786], ["Ca", 0.4057, 0.5667, 0.5514], ["Si", 0.8112, 0.201, 0.6744], ["O", 0.5391, 0.2409, 0.8785], ["O", 0.3342, 0.7688, 0.0897], ["O", 0.077, 0.3986, 0.8194], ["O", 0.477, 0.3124, 0.2563], ["Ca", 0.6982, 0.4526, 0.5021], ["O", 0.4232, 0.4779, 0.388], ["N", 0.1013, 0.2133, 0.68], ["Si", 0.7427, 0.3752, 0.0831], ["Ca", 0.3532, 0.6333, 0.26], ["O", 0.0182, 0.628, 0.6948], ["O", 0.9037, 0.0914, 0.652], ["O", 0.3294, 0.163, 0.8568], ["O", 0.8927, 0.6164, 0.2499], ["Ca", 0.2726, 0.1536, 0.5883], ["Ca", 0.8051, 0.5059, 0.8115], ["O", 0.5422, 0.143, 0.1406], ["Si", 0.4957, 0.2725, 0.1288], ["Si", 0.6261, 0.9574, 0.4324], ["N", 0.7174, 0.0305, 0.5077], ["O", 0.7614, 0.1893, 0.3415], ["O", 0.5211, 0.9252, 0.5223], ["O", 0.8272, 0.5385, 0.6211], ["Si", 0.5449, 0.2709, 0.6061], ["O", 0.7989, 0.4169, 0.3348], ["Si", 0.6389, 0.821, 0.1102], ["O", 0.3009, 0.8999, 0.4963], ["Si", 0.4042, 0.2693, 0.9088], ["Si", 0.5189, 0.8588, 0.8777], ["N", 0.6754, 0.5999, 0.3556], ["O", 0.0088, 0.5853, 0.4739], ["O", 0.0846, 0.8486, 0.45], ["O", 0.4862, 0.9944, 0.8737], ["O", 0.4142, 0.9609, 0.1874], ["Si", 0.235, 0.8259, 0.7957], ["O", 0.4582, 0.1691, 0.6298], ["Si", 0.4743, 0.7271, 0.7366], ["Ca", 0.026, 0.7296, 0.3302], ["O", 0.1957, 0.9196, 0.1781], ["Si", 0.8516, 0.2489, 0.8738], ["N", 0.45, 0.5946, 0.7657], ["Si", 0.536, 0.0242, 0.204], ["O", 0.6371, 0.9507, 0.1487], ["O", 0.6048, 0.4537, 0.8506], ["O", 0.6708, 0.8372, 0.3793], ["O", 0.6654, 0.2206, 0.6639], ["Si", 0.5994, 0.722, 0.3428], ["O", 0.9538, 0.6764, 0.0531], ["O", 0.1492, 0.8528, 0.9034], ["Si", 0.0328, 0.3758, 0.9458], ["O", 0.9507, 0.4791, 0.9826], ["O", 0.0462, 0.4963, 0.1717], ["O", 0.0702, 0.021, 0.025], ["N", 0.5984, 0.3576, 0.0698], ["Si", 0.4885, 0.4615, 0.768], ["O", 0.5584, 0.0312, 0.3369], ["N", 0.1716, 0.8084, 0.6662], ["Ca", 0.328, 0.6192, 0.9516], ["O", 0.2678, 0.5257, 0.1159], ["O", 0.3317, 0.2773, 0.4188], ["Si", 0.1685, 0.4405, 0.143], ["O", 0.8232, 0.2407, 0.5368], ["O", 0.1428, 0.1918, 0.3981], ["O", 0.0189, 0.4213, 0.6078], ["Si", 0.1668, 0.8877, 0.5459], ["O", 0.4128, 0.7565, 0.6174], ["Si", 0.9036, 0.802, 0.0602], ["Si", 0.1493, 0.5543, 0.4603], ["N", 0.7856, 0.5047, 0.1263], ["O", 0.9669, 0.2695, 0.3041], ["N", 0.3794, 0.2708, 0.047]]}, "structure_after_r2scan": {"lattice_angstrom": [[11.61, 0.028, 0.106], [0.028, 11.731, 0.086], [0.106, 0.086, 12.045]], "sites_fractional": [["O", 0.9364, 0.0841, 0.4212], ["Si", 0.0231, 0.1505, 0.3403], ["Si", 0.0375, 0.0853, 0.6821], ["Ca", 0.2096, 0.177, 0.0769], ["Si", 0.0411, 0.9413, 0.9125], ["O", 0.9231, 0.8751, 0.9493], ["O", 0.8011, 0.2797, 0.1562], ["O", 0.1213, 0.0143, 0.5936], ["O", 0.7864, 0.1433, 0.8218], ["Si", 0.7757, 0.5483, 0.2687], ["N", 0.7668, 0.3386, 0.9445], ["Si", 0.8315, 0.2923, 0.2848], ["O", 0.2056, 0.3333, 0.2302], ["N", 0.5165, 0.404, 0.6436], ["Si", 0.6219, 0.3406, 0.9273], ["Si", 0.346, 0.0307, 0.8811], ["O", 0.5733, 0.7371, 0.2029], ["Si", 0.9627, 0.544, 0.5979], ["N", 0.2167, 0.5852, 0.5792], ["Si", 0.0649, 0.9664, 0.1511], ["O", 0.3901, 0.3954, 0.8501], ["N", 0.886, 0.3116, 0.7472], ["O", 0.5567, 0.295, 0.4676], ["O", 0.2151, 0.6717, 0.8064], ["O", 0.0546, 0.0777, 0.2281], ["N", 0.4629, 0.7336, 0.4045], ["Si", 0.8058, 0.1307, 0.4613], ["O", 0.0344, 0.0188, 0.8045], ["Si", 0.1558, 0.6617, 0.6807], ["N", 0.5834, 0.8215, 0.7625], ["O", 0.1616, 0.4185, 0.4284], ["O", 0.2809, 0.9655, 0.7839], ["Si", 0.3154, 0.8983, 0.1124], ["O", 0.5589, 0.8093, 0.9946], ["O", 0.9651, 0.8695, 0.1644], ["O", 0.7649, 0.7835, 0.0836], ["O", 0.1912, 0.626, 0.3496], ["O", 0.3836, 0.7927, 0.8463], ["Si", 0.4197, 0.8308, 0.4986], ["Si", 0.0325, 0.3284, 0.7094], ["O", 0.9736, 0.2495, 0.9483], ["O", 0.1453, 0.3587, 0.0293], ["Si", 0.2099, 0.3115, 0.3651], ["Si", 0.4562, 0.3456, 0.3842], ["Si", 0.933, 0.5532, 0.1124], ["O", 0.302, 0.993, 0.0064], ["Ca", 0.5985, 0.0189, 0.6736], ["Ca", 0.4124, 0.5686, 0.5513], ["Si", 0.8104, 0.2025, 0.6778], ["O", 0.5392, 0.2404, 0.8851], ["O", 0.3372, 0.7678, 0.0897], ["O", 0.082, 0.3979, 0.8191], ["O", 0.4882, 0.3171, 0.2579], ["Ca", 0.705, 0.4481, 0.5012], ["O", 0.4255, 0.4773, 0.3911], ["N", 0.1053, 0.2106, 0.6813], ["Si", 0.7425, 0.3783, 0.0819], ["Ca", 0.3599, 0.6324, 0.2577], ["O", 0.0166, 0.6255, 0.6943], ["O", 0.9008, 0.0913, 0.6527], ["O", 0.3234, 0.1673, 0.8687], ["O", 0.8959, 0.6192, 0.2462], ["Ca", 0.2717, 0.1469, 0.5777], ["Ca", 0.8147, 0.5036, 0.8091], ["O", 0.5443, 0.1466, 0.1406], ["Si", 0.4958, 0.2774, 0.1307], ["Si", 0.6254, 0.9602, 0.4287], ["N", 0.7149, 0.0318, 0.5058], ["O", 0.7603, 0.1941, 0.347], ["O", 0.5191, 0.927, 0.5187], ["O", 0.8263, 0.535, 0.6205], ["Si", 0.5428, 0.268, 0.6077], ["O", 0.8007, 0.419, 0.3321], ["Si", 0.632, 0.8178, 0.1084], ["O", 0.2973, 0.9036, 0.4984], ["Si", 0.4028, 0.2723, 0.9171], ["Si", 0.5164, 0.8606, 0.878], ["N", 0.675, 0.6017, 0.3536], ["O", 0.0096, 0.5848, 0.4742], ["O", 0.0798, 0.8443, 0.4568], ["O", 0.4837, 0.9968, 0.8781], ["O", 0.4091, 0.9645, 0.187], ["Si", 0.2318, 0.8247, 0.7965], ["O", 0.4553, 0.164, 0.6293], ["Si", 0.4759, 0.7313, 0.7348], ["Ca", 0.026, 0.7305, 0.3333], ["O", 0.1893, 0.9128, 0.1771], ["Si", 0.8548, 0.247, 0.875], ["N", 0.4579, 0.5967, 0.7627], ["Si", 0.5346, 0.0257, 0.2018], ["O", 0.6336, 0.949, 0.1428], ["O", 0.6123, 0.4502, 0.8422], ["O", 0.6706, 0.8398, 0.3746], ["O", 0.6634, 0.2169, 0.6679], ["Si", 0.5975, 0.7246, 0.3423], ["O", 0.9599, 0.6775, 0.0504], ["O", 0.1441, 0.8484, 0.9041], ["Si", 0.0381, 0.3751, 0.9449], ["O", 0.955, 0.479, 0.9829], ["O", 0.0499, 0.4954, 0.1691], ["O", 0.066, 0.0197, 0.0247], ["N", 0.5956, 0.3656, 0.0659], ["Si", 0.491, 0.4609, 0.7677], ["O", 0.5579, 0.0324, 0.3321], ["N", 0.1702, 0.8084, 0.6691], ["Ca", 0.3286, 0.6191, 0.9516], ["O", 0.275, 0.5255, 0.1151], ["O", 0.3356, 0.2727, 0.4138], ["Si", 0.174, 0.4386, 0.1402], ["O", 0.8218, 0.2445, 0.5403], ["O", 0.1442, 0.19, 0.3941], ["O", 0.025, 0.4204, 0.6093], ["Si", 0.1618, 0.8862, 0.5492], ["O", 0.4132, 0.7594, 0.6182], ["Si", 0.8998, 0.8002, 0.0615], ["Si", 0.1534, 0.5549, 0.4596], ["N", 0.788, 0.5064, 0.1267], ["O", 0.9686, 0.2699, 0.2964], ["N", 0.3772, 0.2737, 0.0533]]}, "run_times": ["r²SCAN and HSE06 on the channel's crystal in our DFT code (4 atoms): 11 s on 16 vCPUs (Intel Xeon).", "melt, quench and vibrations of the glass with PET-MAD, 6 runs (119 atoms): 2,065 to 2,385 s each on 4 vCPUs (AMD EPYC).", "r²SCAN relaxation of the glass in our DFT code, 6 runs (119 atoms): 214 to 523 s each on 16 vCPUs (Intel Xeon).", "levels of the glass in our DFT code, once with HSE06 and twice with dielectric-dependent PBE0, 6 runs (119 atoms): 252 to 469 s each on 16 vCPUs (Intel Xeon).", "melt and quench of the insulator on the channel with PET-MAD, 10 runs (308 atoms): 1,116 to 2,116 s each on 16 vCPUs (AMD EPYC, Intel Xeon).", "r²SCAN relaxation of the stack in our DFT code, 10 runs (398 atoms): 508 to 1,209 s each on 16 vCPUs (Intel Xeon)."]}